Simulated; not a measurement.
{"formula": "SiS2", "space_group": "Ibam", "property": "point defect", "of": {"defect": "As on Si's site"}, "method": {"name": "r²SCAN+rVV10 supercell at one k-point, searched from several starting structures in PBEsol, corrected for its size, and set against HSE06's band edges", "program": "VASP 6.6.1, with our DFT code for the band edges and the permittivity, and pydefect 0.10.1 for the correction", "known_error": "Twenty donors' levels were 0.15 eV from measured ones on average, but the seven deeper than 0.1 eV were 0.4 off and the worst 1.4; formation energies were 0.5 eV off for Schottky and Frenkel pairs, nearly all in halides, and a like calculation of neutral oxygen vacancies was 0.8 eV off."}, "notes": ["Charges from +1 to −1 were calculated, in a supercell of 48 atoms whose images lie 11.0 Å apart. There, at one mean-value k-point, away from Γ, VASP relaxed eight defect structures with PBEsol, and then, with r²SCAN+rVV10, the best at each charge that the defect held. A relaxation stops, often at its first step in the second functional, once it is predicted to gain under 4 meV more in the first or 8 meV in the second, and that gain is counted. One that runs out of steps may have up to 50 meV left. The size correction (after Kumagai and Oba) uses a static permittivity of 3.7 to 7.7 by axis.", "Only the nearest neighbours are listed, so longer bonds may be left out.", "The remaining notes are on the crystal's structure and ground state.", "The crystal lies 7 meV per atom above another structure of this formula, one from the Materials Project in space group P2_1/c, whose strongest bonds, judged by their lengths, form layers.", "A real form can lie above another if it is made at high pressure or temperature. DFT can also misrank two forms, as r²SCAN puts rutile above anatase, and hcp Co above bcc.", "The gap in r²SCAN+rVV10 is typically 20 to 30% too narrow, by our tests."], "caution": "Some of these results are doubtful; see the notes after them.", "values": {"stable_charges": null, "transition_levels": null, "formation_energy_with_fermi_level_at_valence_band_top_eV": null, "formation_energy_with_fermi_level_in_mid_gap_eV": null}, "structure": {"cell": {"a": 5.537, "b": 9.543, "c": 5.524}, "sites": [["Si", "4a", 0, 0, 0.25], ["S", "8j", 0.211, 0.1184, 0]], "relaxed_in": "r²SCAN+rVV10", "starting_structure": "a measured one from the Crystallography Open Database"}, "ground_state": {"method": "r²SCAN+rVV10", "program": "our DFT code", "energy_above_hull_meV_per_atom": 7, "magnetic_order": "none"}, "notes_on_the_results": {"notes": ["The band edges are HSE06's, by our DFT code, 3.8 eV apart. Aligned by the mean electrostatic potential, HSE06's valence-band top lies 0.45 eV below r²SCAN+rVV10's, and its conduction-band bottom 0.29 eV above r²SCAN+rVV10's, whose gap is 3.10 eV with the supercell's settings. Unless it is said below, a deep level stays put while those edges move, so its depth changes by that edge's shift.", "The defect's levels aren't settled, since at a charge of −1 the whole cell rearranged. Started from the same rearrangement, the perfect supercell gains nothing that matters in PBEsol, so the rearrangement is the defect's own, and reaches too far for this cell.", "The study goes on without counting those runs of the defect, so none of the numbers below is settled. As the Fermi level rises through the gap, the defect's charge goes from +1 to 0, then −1. (+1/0) lies 1.24 eV above the valence-band top and 2.60 eV below the conduction-band bottom. (0/−1) lies 2.27 eV above the valence-band top and 1.58 eV below the conduction-band bottom. A missing state could only deepen the donor level.", "At a charge of +1, it has 4 S at 2.19 Å, where Si had 4 S at 2.13 Å. At a charge of 0, with one unpaired electron and 95% of the atoms' spin on four S and one As, it has 4 S at 2.30 Å, where Si had 4 S at 2.13 Å. At a charge of −1, it has 3 S at 2.21 to 2.32 Å, where Si had 4 S at 2.13 Å, and lies 1.6 Å off the site.", "Formation energy, not settled: 1.31 eV with the Fermi level in mid-gap (0.06 eV at the valence-band top and −0.27 eV at the conduction-band bottom), under the conditions of growth that favour the defect most, with chemical potentials, counted from the elements at 0 K, of −0.43 eV for As and −2.24 eV for Si, in equilibrium with elemental S and solid As₂S₃ from the Materials Project. Where the energy is below zero, the defect would form until it had moved the Fermi level.", "At a charge of −1 the defect can capture a hole from the valence-band top, which frees 2.27 eV. Its luminescence isn't settled, since its levels aren't, so these numbers are only for information. The atoms then rearrange, by 15.9 amu^½ Å in mass-weighted distance, and give 1.14 eV to phonons, so the emission peaks at 1.13 eV. Of that relaxation, 0.09 eV is the correction for the cell's size, mostly for the ions' polarisation beyond it. The motion and its forces are only those within the cell. An atom moves by 1.5 Å or more, so that distance is too long if a like site lies nearer. By the forces that set off that motion, the phonons' mean energy is 24 meV, and so the Huang–Rhys factor is 48. That makes the band 0.39 eV wide at half its height in the cold, and 0.59 eV at 300 K. The two states' parabolas cross 0.28 eV up, which is the classical barrier to capture without light. Any error in HSE06's gap passes into these energies.", "At a charge of +1 and −1 at least one starting structure didn't settle, or rearranged the whole cell, and is left out.", "These further numbers aren't settled. Another state at a charge of −1 isn't counted, since the whole cell rearranged. If it is counted, then by r²SCAN+rVV10's own states, at +1, 0 and −1, (0/−1) lies 1.91 eV above the valence-band top. The formation energy in mid-gap is then 1.29 eV, under the conditions of growth that favour the defect most."]}, "run_times": {"this_property": ["Our DFT code, r²SCAN single point, 2 runs (6 atoms): 6 s (72 k-points) and 8 s (245 k-points) on 4 vCPUs (AMD EPYC).", "Our DFT code, r²SCAN single point with band energies, 3 runs (6 atoms): from 6 s (72 k-points, bands at 18 k-points) to 11 s (72 k-points, bands at 97 k-points) on 4 vCPUs (AMD EPYC), summing to 24 s.", "Our DFT code, HSE06 single point with band energies (6 atoms, 32 k-points, bands at 2 k-points): 6 s on 16 vCPUs (AMD EPYC).", "Our DFT code, r²SCAN DFPT Γ-point phonons, permittivity and Born charges with their ground state (6 atoms, 72 k-points, further k-points of its own for the field's response): 10 s on 16 vCPUs (AMD EPYC).", "pydefect, finite-size charge corrections, 9 runs: 2 to 3 s each on 4 vCPUs (AMD EPYC), summing to 22 s.", "Its runs, timed or not, include those on the perfect crystal, and any on an element, but not those behind its hull of competing phases."]}}